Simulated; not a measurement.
{"formula": "Co3(PO4)2", "space_group": "P2_1/c", "property": "orbital make-up of the electronic states", "method": {"name": "r²SCAN+U (U = 2.3 eV on Co), with Löwdin's projections of the states", "program": "our DFT code", "known_error": "In our tests on eleven compounds of Cr to Ni, VASP's U, which acts on other orbitals than our DFT code's, gave the d states 1 to 9 points more of the valence edge, in one made the lowest empty state another band's, and moved the d states' centre up by up to 0.4 eV and the anion's p down by up to 0.6 in the five where those were compared, while another choice of orbitals often changes a share by 10 to 60% of itself."}, "notes": ["Our DFT code projects the states on free atoms' orbitals, made orthogonal by Löwdin's method, and our own script averages over energy, so counts and shares are approximate.", "A shell's centre is the mean energy of the middle 80% of its filled states, over all its element's atoms, and its marks are the means around their 10% and 90% points. Its count includes its share of the bonds, so a formally empty shell has one too.", "What a shell has below the lowest energy that is counted, as in the 2s bands of N, O and F, is left out, so its count can be short.", "Energies are from the valence-band top, and states are counted down to −12 eV. A shell may have gaps between its marks, so its centre is a mean and needn't be a level. Weight in a distant band can pull a mark far out, and the centre too.", "The U lowers the filled states of the shell that it acts on and raises the empty ones, so these figures depend on its size.", "The shares of the highest filled and the lowest empty state are means over any states that are degenerate with them. Those within 0.3 eV can differ, since a flatter band nearby can outweigh that state.", "The rest of the states lies in shells that aren't named, such as most elements' outer s, or in no orbital, as between the atoms. Most metals' empty p shells aren't projected on, so their neighbours' counts and shares take in part of that weight.", "The remaining notes are on the crystal's structure and ground state.", "In our tests on oxides, the gap in r²SCAN with a U missed measured ones by 0.5 eV on average, and was about as often too wide as too narrow.", "r²SCAN+U can choose the wrong magnetic order, or give one to a crystal that really has none."], "caution": "The crystal's structure or ground state is in some doubt; see the notes after the results.", "structure": {"cell": {"a": 5.071, "b": 8.379, "c": 8.824, "beta": 120.94}, "sites": [["Co", "2a", 0, 0, 0], ["Co", "4e", 0.0224, 0.1393, 0.6153], ["P", "4e", 0.3393, 0.695, 0.3021], ["O", "4e", 0.1903, 0.6371, 0.7432], ["O", "4e", 0.1893, 0.58, 0.1427], ["O", "4e", 0.2697, 0.6428, 0.4444], ["O", "4e", 0.3132, 0.197, 0.125]], "relaxed_in": "r²SCAN+U (U = 2.3 eV on Co)", "starting_structure": "a measured one from the Crystallography Open Database"}, "values": {"filled_shells": {"Co 3d": {"electrons_per_atom": 7.2, "centre_eV": -2.5, "lower_mark_eV": -5.5, "upper_mark_eV": -0.5}, "P 3p": {"electrons_per_atom": 1.0, "centre_eV": -6.01, "lower_mark_eV": -7.1, "upper_mark_eV": -3.0}, "O 2p": {"electrons_per_atom": 5.1, "centre_eV": -3.84, "lower_mark_eV": -7.3, "upper_mark_eV": -1.1}}, "shares_within_0.3_eV_of_the_valence_band_top_percent": {"Co 3d": 64, "O 2p": 34, "the rest": 1}, "shares_within_0.3_eV_of_the_conduction_band_bottom_percent": {"Co 3d": 92, "O 2p": 5, "P 3p": 1, "the rest": 3}, "shares_of_the_highest_filled_state_percent": {"Co 3d": 62, "O 2p": 36, "the rest": 1}, "shares_of_the_lowest_empty_state_percent": {"Co 3d": 95, "O 2p": 2, "the rest": 2}}, "ground_state": {"method": "r²SCAN+U", "program": "our DFT code", "energy_above_hull_meV_per_atom": 0, "magnetic_order": "antiferromagnetic"}, "notes_on_the_results": {"notes": ["The remaining notes are on the crystal's structure and ground state.", "The electrons with a U may settle in several states, and this is the lowest that a search found in this cell."]}, "run_times": {"this_property": ["Our DFT code, r²SCAN+U single point with density of states (52 atoms, 3×3×3 k-mesh, 7×7×7 k-mesh for the density of states, spin-polarised): 3.7 min on 16 vCPUs (AMD EPYC)."]}}